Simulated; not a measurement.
{"formula": "RbMnF3", "space_group": "Pm-3m", "property": "the electronic and static permittivities, Born charges and optical vibrations at Γ", "method": {"name": "the dielectric response, starting from the crystal as relaxed in r²SCANh", "program": "our DFT code", "run_in": "r²SCAN, with HSE06's ε∞", "as_run": ["A magnet's response isn't set up here in r²SCANh, so the crystal was relaxed again in r²SCAN. Its cell is then 0.3% larger, and its gap on the k-mesh is 3.73 eV."], "in_general": "Perturbation theory gives the electronic permittivity and, except in most magnets, the Born charges. Where it can't take the ground state's functional, another stands in. Harmonic vibrations give the ions' part. Against measurements, r²SCAN's electronic permittivity was typically 5% off (HSE06's 2%), at worst 31% high or 66% low, and the top frequency 3%. Across 120 crystals, r²SCAN's static permittivity was typically 4% off below 20, and 21% above. Our DFT code gives the electrons' response and force constants. A repeat uses VASP. Our own scripts take slopes where runs give only forces or Berry phases, impose symmetry and sum rules, find the modes, and apply Gonze and Lee's formulas.", "caveats": ["Our DFT code calculated the vibrations at Γ and the Born charges in r²SCAN, from the forces and the Berry phases with atoms moved, for the relaxed crystal, in its magnetic order. Perturbation theory here doesn't take that functional with spin, so the electronic permittivity is HSE06's, on the same structure. In our tests HSE06's electronic permittivity was 5% below the measured one in MnO, and 7 to 25% below PBEsol+U's in four oxides."]}, "notes": ["A magnet's response isn't set up here in r²SCANh, so the crystal was relaxed again in r²SCAN. Its cell is then 0.3% larger, and its gap on the k-mesh is 3.73 eV.", "Our DFT code calculated the vibrations at Γ and the Born charges in r²SCAN, from the forces and the Berry phases with atoms moved, for the relaxed crystal, in its magnetic order. Perturbation theory here doesn't take that functional with spin, so the electronic permittivity is HSE06's, on the same structure. In our tests HSE06's electronic permittivity was 5% below the measured one in MnO, and 7 to 25% below PBEsol+U's in four oxides."], "values": {"electronic_permittivity": "2.27 (in HSE06, on the structure from r²SCAN)", "static_permittivity": 7.8, "refractive_index": "1.507 (in HSE06, on the structure from r²SCAN)", "birefringence": "0 (in HSE06, on the structure from r²SCAN)", "lowest_optical_vibration_at_Γ_in_cm⁻¹": "110 (in r²SCAN)", "highest_vibration_at_Γ_without_the_longitudinal_shift_in_cm⁻¹": "378 (in r²SCAN)", "highest_vibration_at_Γ_with_the_longitudinal_shift_in_cm⁻¹": 469}, "structure": {"cell": {"a": 4.221}, "sites": [["Rb", "1a", 0, 0, 0], ["Mn", "1b", 0.5, 0.5, 0.5], ["F", "3c", 0, 0.5, 0.5]], "relaxed_in": "r²SCANh", "starting_structure": "a calculated one from the Materials Project"}, "notes_on_the_results": {"notes": ["Electronic permittivity ε∞, with the ions held: 2.27. Well below the gap and above the vibrations, the mean gives a refractive index of 1.507.", "Born charges in e, as means over directions: Rb +1.25, Mn +2.40, F −1.22 (principal values −1.79, −0.93 and −0.93).", "Static permittivity, with the ions free and the cell held: 7.83. Of the 5.56 that the ions add to the mean, 3.03 comes from the vibration at 188 cm⁻¹ (kinetic energy 64% F and 36% Mn), 1.67 from that at 110 cm⁻¹ (57% Rb, 22% Mn and 21% F) and 0.87 from that at 378 cm⁻¹ (86% F and 14% Mn). The polar vibrations' mean frequency, weighted by what each adds and taken over inverse squares, is 155 cm⁻¹.", "Optical vibrations at Γ, without the longitudinal shift, in cm⁻¹: 110* (×3), 149 (×3), 188* (×3), 378* (×3). Those marked * are infrared-active. The lowest one's kinetic energy is 57% Rb, 22% Mn and 21% F, and the highest one's 86% F and 14% Mn. With the field that a long polar wave brings, the highest frequency in any direction is 469 cm⁻¹, and that vibration's kinetic energy is 74% F and 25% Mn.", "For comparison, the crystal was relaxed again and calculated wholly in PBEsol, with a U of 3.9 eV on Mn. Its volume there is 1.1% larger. That gives a mean electronic permittivity of 2.45 and a static one of 9.28, with the lowest vibration at 96 cm⁻¹."]}, "run_times": {"this_calculation": ["Our DFT code, r²SCAN single point, 2 runs (10 atoms, spin-polarised): 7 s (4×4×4 k-mesh) and 16 s (7×7×7 k-mesh) on 4 vCPUs (Intel Xeon).", "Our DFT code, r²SCAN relaxation (10 atoms, 4×4×4 k-mesh, spin-polarised, 4 steps): 15 s on 4 vCPUs (Intel Xeon).", "Our DFT code, r²SCAN single point with band energies, 2 runs (10 atoms, 7×7×7 k-mesh, spin-polarised): 21 s (bands at 12 k-points) and 23 s (bands at 33 k-points) on 4 vCPUs (Intel Xeon).", "Our DFT code, r²SCAN finite-difference Γ-point phonons with their ground state (10 atoms, 4×4×4 k-mesh, spin-polarised): 93 s on 16 vCPUs (AMD EPYC).", "Our DFT code, r²SCAN single point with Berry-phase polarisation, 5 runs (10 atoms, 4×4×4 k-mesh, spin-polarised): 25 to 52 s each on 4 vCPUs (Intel Xeon), summing to 3.2 min.", "Our DFT code, HSE06 single point (10 atoms, 16 k-points, spin-polarised): 9 s on 16 vCPUs (AMD EPYC).", "Our DFT code, HSE06 DFPT permittivity and Born charges with their ground state (10 atoms, 16 k-points, spin-polarised): 46 s on 16 vCPUs (Intel Xeon).", "Our DFT code, PBEsol+U single point, 2 runs (10 atoms, spin-polarised): 7 s (4×4×4 k-mesh) and 19 s (7×7×7 k-mesh) on 4 vCPUs (Intel Xeon).", "Our DFT code, PBEsol+U relaxation (10 atoms, 4×4×4 k-mesh, spin-polarised, 4 steps): 17 s on 4 vCPUs (Intel Xeon).", "Our DFT code, PBEsol+U single point with band energies, 2 runs (10 atoms, 7×7×7 k-mesh, spin-polarised): 10 s (bands at 12 k-points) and 19 s (bands at 33 k-points) on 4 vCPUs (Intel Xeon).", "Our DFT code, PBEsol+U DFPT Γ-point phonons, permittivity and Born charges with their ground state (10 atoms, 4×4×4 k-mesh, spin-polarised): 2.9 min on 4 vCPUs (Intel Xeon).", "Together these used 74 vCPU-minutes."]}}